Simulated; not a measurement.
{"formula": "BiPdSbO6", "space_group": "P312", "property": "piezoelectric response", "method": {"name": "r²SCAN, from the Berry phases and stresses of strained cells, the Born charges and the vibrations at Γ, at 0 K", "program": "dft", "known_error": "In our tests of r²SCAN on three crystals like wurtzite, d₃₃ was 2 to 20% from the measured one, and a soft crystal's coefficients, or those whose electrons' and atoms' parts largely cancel, can be much further off."}, "notes": ["The coefficients are the independent ones of one domain, in Voigt's notation, with x along a and y in the plane of a and b. e is for a held strain, and d for a free crystal. Both change sign in the inverted crystal.", "The values leave out spin–orbit coupling.", "The remaining notes are on the crystal's structure and ground state.", "In our tests on compounds of Rh, Ir, Pd, Pt or Au with oxygen or a halogen, the gap in r²SCAN was typically 30 to 50% narrower than HSE06's, which may itself be too wide.", "With spin–orbit coupling a gap in r²SCAN is usually too narrow, so it needn't be nearer the real one than the gap without."], "structure": {"cell": {"a": 5.238, "c": 4.995}, "sites": [["Bi", "1a", 0, 0, 0], ["Pd", "1d", "1/3", "2/3", 0.5], ["Sb", "1f", "2/3", "1/3", 0.5], ["O", "6l", -0.001, 0.364, 0.2809]], "relaxed_in": "r²SCAN", "starting_structure": "a calculated one, made by putting other elements into a structure from the Materials Project or the Crystallography Open Database and relaxing it with the learned potential PET-OMat"}, "values": {"largest_longitudinal_e_C_per_m2": 0.59, "largest_longitudinal_d_pC_per_N": 5.1, "largest_shear_d_pC_per_N": 11.0, "size_of_hydrostatic_d_pC_per_N": 0.0, "largest_longitudinal_g_mV_m_per_N": 28.0, "largest_thickness_coupling_k2_percent": 0.7, "largest_shear_thickness_coupling_k2_percent": 3.4, "largest_clamped_film_e31f_C_per_m2": 1.0, "largest_harvesting_figure_GPa": 5.7, "e_C_per_m2": {"e14": 0.26, "e22": -0.59}, "d_pC_per_N": {"d14": 5.9, "d22": -5.1}, "elastic_constants_GPa": {"C11": 270, "C12": 135, "C13": 109, "C33": 170, "C44": 73.9, "C15": 17.2}}, "ground_state": {"method": "r²SCAN", "program": "dft", "energy_above_hull_meV_per_atom": 0, "magnetic_order": "none"}, "notes_on_the_results": {"notes": ["The longitudinal e is largest in size along the lattice's [1 −1 0], at −0.59 C/m². Of that, −0.05 comes from the electrons with the atoms held, and −0.54 from the atoms' shifts, to which the vibration at 109 cm⁻¹ (61% Bi, 14% Pd, 13% O and 13% Sb, by kinetic energy) gives −0.31.", "A plate's most nearly longitudinal thickness vibration has a coupling k² of up to 0.7%, with the plate's normal along the lattice's [1 −1 0]. Along it, the static permittivity with the cell held is 19.7, and the stiffness against stretching is 270 GPa. A shear thickness vibration's k² is up to 3.4%, with the normal along (x, y, z) = (0.97, 0.00, 0.25). Its motion is along (x, y, z) = (0.00, 1.00, 0.00), with an e of 0.61 C/m² in size and a stiffness at zero field of 59.6 GPa. The static permittivity along that normal is 20.4.", "In a film that its substrate holds in the plane, the transverse coefficient e₃₁,f, which is the charge on its faces for a stretch in the plane, is up to 1.00 C/m² in size, with the film's normal along the lattice's [1 −1 0]. With that normal, e₃₁,f is +1.00 C/m² for a stretch along (x, y, z) = (0.47, 0.81, 0.37), against +0.12 for one across that. Of the +1.00, −0.03 comes from the electrons with the atoms held, and +1.03 from the atoms' shifts. The harvesting figure e₃₁,f²/ε is up to 5.7 GPa, with the normal along the lattice's [1 −1 0], where the film's relative permittivity is 19.9.", "In size, the largest longitudinal d is 5.1 pC/N, along the lattice's [1 −1 0]. The largest voltage coefficient g of a plate with electrodes on its faces, which is d over the free crystal's permittivity, both along its normal, is 28.0 mV m/N, along the lattice's [1 −1 0]. The largest shear coefficient of any cut is 11.0 pC/N in size, with the field along (x, y, z) = (0.97, 0.00, 0.26), and the shear in a plane that contains the field. The crystal isn't polar, so an equal pressure on all sides gives no polarisation."]}, "run_times": {"this_property": ["r²SCAN DFPT Γ-point phonons, permittivity and Born charges with their ground state (9 atoms, 150 k-points, further k-points of its own for the field's response): 29 s on 16 vCPUs (AMD EPYC).", "r²SCAN single point with Berry-phase polarisation, 5 runs (9 atoms, 7×7×7 k-mesh): 16 to 28 s each on 4 vCPUs (AMD EPYC), summing to 2.1 min.", "Together these used 16 vCPU-minutes."]}}